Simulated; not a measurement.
{"formula": "C12H14O4Zn", "space_group": "Cc", "property": "one free layer's structure and bands, and the energy to peel it off the crystal", "method": {"name": "r²SCAN+rVV10, with HSE06 for the gap that is marked so", "program": "dft", "known_error": "In our tests its exfoliation energies lay within the wide scatter of measurements for three crystals and 35% under the one measurement for a fourth, the gaps of 11 monolayers were on average a fifth narrower than tunnelling spectra give on a substrate (which itself narrows them), and the ionisation energies of three dichalcogenides were within 0.15 eV of the usual values on a substrate, so that with the narrow gaps their affinities came out 0.4 to 0.6 eV too large, while wide-gap BN's ionisation energy was 1.5 eV too small. Those tests were all without HSE06."}, "notes": ["The layer's values leave out spin–orbit coupling.", "The shortest contact between the crystal's layers is H–H.", "The layer was relaxed with about 14 Å of vacuum between its images, keeping its symmetry, and wasn't tested for distortions or unstable vibrations. Its cell is converged to about 0.3% by its stress, with any steps made between relaxations in fixed cells.", "The space group and the ground state are the bulk crystal's, as are the sizes of the errors in the later notes, though their warnings about the method hold for the layer too.", "The remaining notes are on the crystal's structure and ground state.", "The gap in r²SCAN+rVV10 is typically 20 to 30% too narrow, by our tests."], "caution": "Some of these results are doubtful; see the notes after them.", "values": {"exfoliation_energy_meV_per_Å2": 13.4, "exfoliation_energy_meV_per_atom": 11, "layer_band_gap_eV": 5.16, "layer_gap_is_direct": true, "layer_valence_top_at": "Γ", "layer_conduction_bottom_at": "Γ", "layer_band_gap_hse06_eV": 6.29, "layer_ionisation_energy_eV": 6.33, "layer_electron_affinity_eV": 1.17, "layer_magnetic_order": "none", "layer_thickness_between_outermost_nuclei_Å": 10.91, "layer_strain_when_freed_percent": {"least": -2.6, "greatest": 1.5}, "layer_spacing_in_the_crystal_Å": 9.97, "shortest_contact_between_layers_Å": 2.14}, "structure": {"free_layer": {"layer_group_in_its_standard_setting": "p11a", "cell": {"a": 6.752, "b": 7.616, "gamma": 89.93}, "columns": ["element", "x", "y", "height_Å"], "atoms": [["Zn", 0.4856, 0.013, -0.728], ["Zn", 0.9856, 0.013, 0.728], ["H", 0.0815, 0.3239, -5.453], ["H", 0.2173, 0.5215, -5.402], ["H", 0.8537, 0.5801, -5.262], ["H", 0.7577, 0.2969, -4.196], ["H", 0.0858, 0.7819, -4.079], ["H", 0.3661, 0.2987, -3.861], ["H", 0.0598, 0.1313, -3.356], ["H", 0.6645, 0.4767, -3.288], ["H", 0.385, 0.6174, -3.265], ["H", 0.8581, 0.7645, -3.211], ["H", 0.1777, 0.2013, -1.873], ["H", 0.3725, 0.4835, -1.824], ["H", 0.8355, 0.5745, -1.137], ["H", 0.0453, 0.4586, -0.566], ["H", 0.5453, 0.4586, 0.566], ["H", 0.3355, 0.5745, 1.137], ["H", 0.8724, 0.4835, 1.824], ["H", 0.6777, 0.2013, 1.873], ["H", 0.3581, 0.7645, 3.211], ["H", 0.885, 0.6174, 3.265], ["H", 0.1645, 0.4767, 3.288], ["H", 0.5598, 0.1313, 3.356], ["H", 0.8661, 0.2987, 3.861], ["H", 0.5858, 0.7819, 4.079], ["H", 0.2577, 0.2969, 4.196], ["H", 0.3537, 0.5801, 5.262], ["H", 0.7173, 0.5215, 5.402], ["H", 0.5815, 0.3239, 5.453], ["C", 0.1215, 0.435, -4.814], ["C", 0.9342, 0.5336, -4.38], ["C", 0.8005, 0.4094, -3.582], ["C", 0.2322, 0.3701, -3.572], ["C", 0.991, 0.6919, -3.516], ["C", 0.0996, 0.2469, -2.763], ["C", 0.2899, 0.5275, -2.707], ["C", 0.9099, 0.3455, -2.331], ["C", 0.1032, 0.6274, -2.261], ["C", 0.7877, 0.2194, -1.505], ["C", 0.9686, 0.5041, -1.464], ["C", 0.1616, 0.7871, -1.442], ["C", 0.6616, 0.7871, 1.442], ["C", 0.4686, 0.5041, 1.464], ["C", 0.2878, 0.2194, 1.505], ["C", 0.6032, 0.6274, 2.261], ["C", 0.4099, 0.3455, 2.331], ["C", 0.7899, 0.5275, 2.707], ["C", 0.5996, 0.2469, 2.763], ["C", 0.491, 0.6919, 3.516], ["C", 0.7322, 0.3701, 3.572], ["C", 0.3005, 0.4094, 3.582], ["C", 0.4341, 0.5336, 4.38], ["C", 0.6215, 0.435, 4.814], ["O", 0.6364, 0.1484, -2.019], ["O", 0.3057, 0.8771, -1.853], ["O", 0.0592, 0.8206, -0.413], ["O", 0.8404, 0.1882, -0.312], ["O", 0.3404, 0.1882, 0.312], ["O", 0.5592, 0.8206, 0.413], ["O", 0.8057, 0.8771, 1.853], ["O", 0.1364, 0.1484, 2.019]], "relaxed_in": "r²SCAN+rVV10"}, "bulk_crystal": {"cell": {"a": 7.807, "b": 19.938, "c": 6.662, "beta": 90.83}, "sites": [["Zn", "4a", 0.0046, 0.0373, -0.0145], ["H", "4a", -0.0027, 0.4089, 0.3784], ["H", "4a", 0.0252, 0.2289, 0.2114], ["H", "4a", 0.0628, 0.4462, 0.8331], ["H", "4a", 0.0695, 0.2385, 0.8435], ["H", "4a", 0.1283, 0.3366, 0.3834], ["H", "4a", 0.1414, 0.1673, 0.571], ["H", "4a", 0.213, 0.0931, 0.691], ["H", "4a", 0.249, 0.3424, 0.8436], ["H", "4a", 0.2783, 0.298, 0.0713], ["H", "4a", 0.2919, 0.2074, 0.2574], ["H", "4a", 0.3181, 0.1934, 0.8749], ["H", "4a", 0.3287, 0.2713, 0.5789], ["H", "4a", 0.4635, 0.1611, 0.1594], ["H", "4a", 0.4578, 0.0265, 0.5512], ["C", "4a", 0.0286, 0.2827, 0.9278], ["C", "4a", 0.0369, 0.365, 0.2912], ["C", "4a", 0.1261, 0.3884, 0.0994], ["C", "4a", 0.1849, 0.3261, 0.9806], ["C", "4a", 0.2134, 0.0737, 0.2968], ["C", "4a", 0.2552, 0.1374, 0.6089], ["C", "4a", 0.2845, 0.429, 0.1544], ["C", "4a", 0.3436, 0.1147, 0.4139], ["C", "4a", 0.3813, 0.1783, 0.7367], ["C", "4a", 0.4028, 0.1767, 0.2985], ["C", "4a", 0.4393, 0.24, 0.6194], ["C", "4a", 0.4998, 0.071, 0.4696], ["O", "4a", 0.1379, 0.0998, 0.1464], ["O", "4a", 0.1834, 0.0145, 0.3551], ["O", "4a", 0.3121, 0.482, 0.0552], ["O", "4a", 0.3803, 0.4065, 0.2929]], "relaxed_in": "r²SCAN+rVV10", "starting_structure": "a measured one from the Crystallography Open Database"}}, "ground_state": {"method": "r²SCAN+rVV10", "program": "dft", "energy_above_hull_meV_per_atom": 95, "magnetic_order": "none"}, "notes_on_the_results": {"notes": ["Where the edges lie is less sure than the gap, since other valleys may come close.", "In HSE06, by the DFT code, at the same positions and without spin–orbit coupling, the layer's gap is 6.29 eV, direct or nearly so. The crystal's gap in HSE06 is 6.37 eV.", "The lowest empty level lies so near the vacuum's that it may be a diffuse state, which spreads out from the layer's faces. Its depth, and so the gap and the affinity, can depend much on the functional."]}, "run_times": {"this_property": ["r²SCAN+rVV10 single point, 5 runs (62 atoms): from 12 s to 46 s (both of those: 12 k-points, cell with vacuum) on 16 vCPUs (AMD EPYC), summing to 1.8 min.", "r²SCAN+rVV10 relaxation in a fixed cell, 6 runs (62 atoms, 12 k-points, cell with vacuum): from 27 s (7 steps) to 41 s (9 steps) on 16 vCPUs (AMD EPYC), summing to 3.3 min.", "r²SCAN+rVV10 single point with band energies, 2 runs (62 atoms, 12 k-points, cell with vacuum): 30 s (bands at 10 k-points) and 52 s (bands at 42 k-points) on 16 vCPUs (AMD EPYC).", "HSE06 single point with band energies (62 atoms, 6 k-points, bands at 1 k-point, cell with vacuum): 33 s on 32 vCPUs (AMD EPYC).", "HSE06 single point with band energies (62 atoms, 12 k-points, bands at 1 k-point): 31 s on 16 vCPUs (AMD EPYC).", "Together these used 2.2 vCPU-hours."]}}